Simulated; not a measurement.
{"formula": "Na3YbBr6", "space_group": "C2", "property": "magnetic ground state among collinear orders", "method": {"name": "r²SCAN+rVV10", "program": "dft", "known_error": "On compounds of Ce, Yb and the actinides in our tests, it told rightly whether a magnet has a net moment or is an antiferromagnet in 29 of 41, and gave moments to 30 of 43 that have no magnetic order. Its competing phases and elements may have used any of our builds. Put on one zero, their energies agreed within 0.13 meV per atom in nine of ten, but about one magnetic run in fifty ended in another state."}, "notes": ["The moments are spins alone, and a site's is that within a sphere whose radius is about 0.4 of its atom's shortest bond.", "The values with spin–orbit coupling rest on a further run, with no atom moved and the spins started along c. All the others leave it out.", "r²SCAN binds trivalent Yb too weakly, by about 0.6 eV for each Yb atom beyond its usual error, and divalent YbCl₂ by 0.4, in our tests against measurement. It also puts Yb's filled 4f levels too high, which narrows the gap of a compound of divalent Yb or closes it.", "The ground state's two gaps alone don't show whether spin–orbit coupling has inverted the bands.", "Beside the open 4f shell of trivalent Ce, Eu or Yb, the gap in r²SCAN+rVV10 usually opens at the 4f levels, and was 4 to 8 times too narrow in our tests on five oxides.", "With spin–orbit coupling a gap in r²SCAN+rVV10 is usually too narrow, unless the bands are inverted, so it needn't be nearer the real one than the gap without."], "caution": "Some of these results are doubtful; see the notes after them.", "values": {"magnetic_order": "antiferromagnetic", "kind_of_order_is_decided_in_this_method": true, "net_moment_μB_per_formula_unit": 0.0, "site_moments_μB": {"Yb": [0.8, -0.8]}, "with_spin_orbit": {"sizes_of_spin_moments_μB": {"Yb": 0.75}}, "without_it_on_the_same_k_points": {"sizes_of_spin_moments_μB": {"Yb": 0.8}}, "list_of_orders": [{"order": "the ground state's order (spins opposed in all of the Yb–Yb pairs at 7.02 Å and none at 7.19 Å)", "energy_meV_per_magnetic_atom": -2.1}, {"order": "spins opposed in all of the Yb–Yb pairs at 7.02 Å and all at 7.19 Å", "energy_meV_per_magnetic_atom": -1.9}, {"order": "spins opposed in all of the Yb–Yb pairs at 7.02 Å and half at 7.19 Å", "energy_meV_per_magnetic_atom": -1.7}, {"order": "spins opposed in none of the Yb–Yb pairs at 7.02 Å and half at 7.19 Å", "energy_meV_per_magnetic_atom": -0.4}, {"order": "parallel spins", "energy_meV_per_magnetic_atom": 0}]}, "structure": {"cell": {"a": 7.249, "b": 12.427, "c": 7.015, "beta": 110.57}, "sites": [["Na", "2a", 0, 0, 0], ["Na", "2a", 0, 0.3315, 0], ["Na", "2b", 0, 0.493, 0.5], ["Yb", "2a", 0, 0.6687, 0], ["Br", "4c", 0.237, 0.509, 0.2407], ["Br", "4c", 0.2335, 0.6653, 0.7619], ["Br", "4c", 0.2417, 0.8265, 0.2406]], "relaxed_in": "r²SCAN+rVV10", "starting_structure": "a guess, made by putting other elements into another crystal's structure, and relaxing or resizing it with learned potentials"}, "ground_state": {"method": "r²SCAN+rVV10", "program": "dft", "energy_above_hull_meV_per_atom": 7}, "notes_on_the_results": {"notes": ["By their coarse meshes of k-points, the list's energies can be several meV off.", "Spins are opposed in all of the Yb–Yb pairs at 7.02 Å and in none at 7.19 Å. The spins form alternating (001) layers, 6.6 Å apart. With its spins parallel, the net moment is 1.00 μB per formula unit, which counts the spin outside the spheres too.", "This is the lowest state found from seven collinear starts. The list's distances and energies, per Yb, are from rougher runs with fewer k-points, on the structure relaxed from parallel spins. With the full k-points, and relaxed only where that promised a gain, this state lies 2.1 meV per Yb below parallel spins. Relaxing this order promised next to no gain, so its structure is the one to which the parallel start relaxed. The list leaves out further states, from −0.2 up."]}}